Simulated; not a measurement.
{"formula": "Ca6Au5In", "space_group": "Cmmm", "property": "electric field gradients and quadrupole couplings", "method": {"name": "r²SCAN", "program": "dft", "known_error": "In our tests on 74 crystals, 83 quadrupole couplings of various elements lay typically 10% from the measured ones, and within 25% four times in five, though small ones can be far off."}, "notes": ["Spin–orbit coupling is left out, which can move the gradients at and beside Au and In. In our tests it moved some heavy elements' by next to nothing, and Bi's in Bi₂Se₃ by over half."], "caution": "Some of these results are doubtful; see the notes after them.", "values": {"sites": null}, "structure": {"cell": {"a": 5.154, "b": 15.528, "c": 7.268}, "sites": [["Ca", "4k", 0, 0, 0.2382], ["Ca", "8n", 0, 0.3286, 0.2506], ["Au", "2b", 0.5, 0, 0], ["Au", "4i", 0, 0.1681, 0], ["Au", "4j", 0, 0.1546, 0.5], ["In", "2c", 0.5, 0, 0.5]], "relaxed_in": "r²SCAN", "starting_structure": "a calculated one from the Alexandria database"}, "ground_state": {"method": "r²SCAN", "program": "dft", "energy_above_hull_meV_per_atom": 52, "magnetic_order": "none"}, "notes_on_the_results": {"notes": ["The gradients are for atoms at rest. Vzz is the tensor's principal value of largest size, in 10²¹ V/m², and η its asymmetry. C_Q is the size of eQVzz/h, for ¹⁹⁷Au, which has spin 3/2 and Q = +547 mb (Stone, IAEA, INDC(NDS)-0833, 2021). A site's number counts its element's sites in the structure's order. None is given as a value, since a gradient at Au didn't settle.", "At Au1, Vzz = −9.13 along c and η = 0.94, so ¹⁹⁷Au has C_Q = 121 MHz and its NQR line at 68.6 MHz. A coarser mesh of k-points changes it by 8%.", "The gradient at Au2 didn't settle, since its Vzz of about −1.58 changes by 0.52 on a coarser mesh of k-points.", "At Au3, Vzz = +6.82 along c and η = 0.69, so ¹⁹⁷Au has C_Q = 90.3 MHz and its NQR line at 48.6 MHz. A coarser mesh of k-points changes it by 7%.", "By Löwdin's projections, Au1's d orbitals hold 9.70 electrons, and dxy + dx²−y² − (dxz + dyz)/2 − dz² is +0.01, with z along the axis of Vzz; Au3's d orbitals hold 9.70 electrons, and dxy + dx²−y² − (dxz + dyz)/2 − dz² is 0.00, with z along the axis of Vzz. These counts move charge from anions to cations, so they compare only between sites with like neighbours, and to about 0.03 electron. A positive imbalance makes Vzz more positive, but uneven p orbitals, which aren't counted, often outweigh it.", "Vzz at other sites: Ca1 −0.29, Ca2 −0.60, In +5.79.", "At another element's site that isn't called unsure, a coarser mesh of k-points may change the gradient by up to a quarter, or by 0.04 × 10²¹ V/m² where it is small.", "The remaining notes are on the crystal's structure and ground state.", "Spin–orbit coupling takes the ground state's density of states at the Fermi level from 0.64 to 0.50 per eV per atom."]}, "run_times": {"this_property": ["r²SCAN single point with electric field gradients, 2 runs (12 atoms, 800 eV cutoff): 35 s (320 k-points) and 53 s (648 k-points) on 16 vCPUs (AMD EPYC).", "r²SCAN single point (12 atoms, 320 k-points): 12 s on 16 vCPUs (AMD EPYC).", "Together these used 27 vCPU-minutes."]}}